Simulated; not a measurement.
{"formula": "Sr3IrCu", "space_group": "Pmmn", "property": "Mössbauer parameters", "of": {"nucleus": "193Ir"}, "method": {"name": "r²SCAN", "program": "dft", "known_error": "These runs use's own PAW data, which differ from the ground state's."}, "notes": ["Spin–orbit coupling is left out, which can move the gradients at and beside Ir. In our tests it moved some heavy elements' by next to nothing, and Bi's in Bi₂Se₃ by over half."], "values": {"sites": {"Ir": {"isomer_shift_mm_per_s": 1.93, "quadrupole_splitting_mm_per_s": 1.61, "Vzz_1e21_V_per_m2": 10.2, "asymmetry": 0.33, "Vzz_axis": "along a"}}}, "structure": {"origin_choice": 2, "cell": {"a": 4.445, "b": 9.814, "c": 6.97}, "sites": [["Sr", "2a", 0.25, 0.25, 0.2311], ["Sr", "4e", 0.25, 0.0593, 0.7099], ["Ir", "2b", 0.25, 0.75, 0.4583], ["Cu", "2b", 0.25, 0.75, 0.107]], "relaxed_in": "r²SCAN", "starting_structure": "a calculated one from the Alexandria database"}, "ground_state": {"method": "r²SCAN", "program": "dft", "energy_above_hull_meV_per_atom": 72, "magnetic_order": "none"}, "notes_on_the_results": {"notes": ["The parameters are for atoms at rest. Velocities are for the γ ray of 73 keV. The splitting has the sign of eQVzz, for the ground level's tabulated quadrupole moment Q of +751 mb (Stone, IAEA, INDC(NDS)-0833, 2021).", "By Löwdin's projections in the DFT code, Ir's d orbitals hold 8.36 electrons, and dxy + dx²−y² − (dxz + dyz)/2 − dz² is −0.06, with z along the axis of Vzz. These counts move charge from anions to cations, so they compare only between sites with like neighbours, and to about 0.03 electron. A positive imbalance makes Vzz more positive, but uneven p orbitals, which aren't counted, often outweigh it.", "The isomer shift is against Ir metal, from the density at the nucleus by a straight line that is fitted to the measured shifts of 7 sites. So few sites make the known error itself unsure, and five of them are complex ions, which we calculated in salts of our own choice."]}, "run_times": {"this_property": ["r²SCAN single point with electric field gradients (10 atoms, 1,248 k-points): 3.5 min on 4 vCPUs (Intel Xeon).", "r²SCAN single point with electric field gradients on a coarser k-mesh as a check (10 atoms, 616 k-points): 2.0 min on 4 vCPUs (Intel Xeon).", "r²SCAN single point (10 atoms, 288 k-points): 38 s on 4 vCPUs (AMD EPYC).", "Together these used 25 vCPU-minutes."]}}